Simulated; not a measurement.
{"formula": "InGa2As3", "space_group": "Cc", "property": "point defect", "of": {"defect": "In vacancy"}, "method": {"name": "r²SCAN+rVV10 supercell at one k-point, searched from several starting structures in PBEsol, corrected for its size, and set against HSE06's band edges", "program": "VASP 6.6.1, with our DFT code for the band edges and the permittivity, and pydefect 0.10.1 for the correction", "known_error": "This sort of defect wasn't checked systematically, but donors' levels deeper than 0.1 eV were 0.4 eV from measured ones on average, and anion vacancies' 0.6 eV; formation energies were 0.5 eV off for Schottky and Frenkel pairs, nearly all in halides, and a like calculation of neutral oxygen vacancies was 0.8 eV off."}, "notes": ["Charges from +1 to −3 were calculated, in a supercell of 48 atoms whose images lie 10.8 Å apart. There, at one mean-value k-point, away from Γ, VASP relaxed 26 defect structures with PBEsol, and then, with r²SCAN+rVV10, the best at each charge that the defect held. A relaxation stops, often at its first step in the second functional, once it is predicted to gain under 4 meV more in the first or 8 meV in the second, and that gain is counted. One that runs out of steps may have up to 50 meV left. The size correction (after Kumagai and Oba) uses a static permittivity of 14.3 to 14.4 by axis.", "At a charge of −1 or above, the vacancy's holes can bond the anions around it in many ways. So further starting structures brought those anions together, or moved one towards the empty site. The most promising new structures, if any, were also relaxed in r²SCAN+rVV10, and count where it finds them clearly lower. A still lower one isn't ruled out."], "caution": "Some of these results are doubtful; see the notes after them.", "values": {"host_band_gap_eV": 1.01, "stable_charges": [1, -3], "transition_levels": [{"charges": "+1/-3", "above_valence_band_eV": 0.58, "below_conduction_band_eV": 0.43}], "formation_energy_with_fermi_level_at_valence_band_top_eV": {"+1": 2.01, "0": 2.72, "-1": 3.49, "-3": 4.34}, "formation_energy_with_fermi_level_in_mid_gap_eV": 2.52, "growth_for_these_energies": {"favours_the_defect": "most", "chemical_potentials_from_elements_at_0_K_eV": {"In": -0.72}, "in_equilibrium_with": ["the phases into which the crystal would decompose, in its place", "elemental As", "solid InAs from the Materials Project"]}, "opposite_growth": {"chemical_potentials_from_elements_at_0_K_eV": {"In": 0.0}, "in_equilibrium_with": ["the phases into which the crystal would decompose, in its place", "elemental In"], "adds_to_formation_energy_eV": 0.72}, "capture_of_a_carrier": {"charge_before": 0, "captures": "hole", "zero_phonon_line_eV": 0.7, "relaxation_energy_eV": 0.28, "mean_phonon_energy_meV": 14, "huang_rhys_factor": 19.9, "classical_barrier_to_nonradiative_capture_eV": 0.16, "emission_peak_if_radiative_eV": 0.42, "emission_width_at_300_K_eV": 0.29}}, "structure": {"cell": {"a": 7.085, "b": 12.295, "c": 7.073, "beta": 109.27}, "sites": [["In", "4a", 0, 0.086, 0], ["Ga", "4a", 0.0003, 0.417, -0.0001], ["Ga", "4a", 0.4992, 0.246, -0.0006], ["As", "4a", 0.364, 0.4071, 0.1102], ["As", "4a", 0.3675, 0.2399, 0.6302], ["As", "4a", 0.3918, 0.0817, 0.1321]], "relaxed_in": "r²SCAN+rVV10", "starting_structure": "a calculated one from the Alexandria database"}, "ground_state": {"method": "r²SCAN+rVV10", "program": "our DFT code", "energy_above_hull_meV_per_atom": 11, "magnetic_order": "none"}, "notes_on_the_results": {"notes": ["Aligned by the mean electrostatic potential, HSE06's valence-band top lies 0.15 eV below r²SCAN+rVV10's, and its conduction-band bottom 0.23 eV above r²SCAN+rVV10's, whose gap is 0.63 eV with the supercell's settings. Unless it is said below, a deep level stays put while those edges move, so its depth changes by that edge's shift.", "The level (+1/−3) takes more than one electron at once (negative U), and there the charge 0 lies 0.12 eV higher, −1 lies 0.32 eV higher and −2 lies 0.41 eV higher by a hydrogen-like estimate.", "At a charge of −3, its 4 nearest As (at first 2.62 Å away) move about 0.4 Å inwards. At a charge of +1, one As atom nearby moves 2.5 Å, into the empty site, and then has 3 As at 2.52 Å.", "At a charge of −1 it or the atoms near it can rearrange, but the best such structure that was found misses being stable by 0.32 eV where it comes nearest: one As atom nearby moves 2.5 Å, into the empty site, and then has 3 As at 2.51 to 2.55 Å.", "These energies put the crystal 11 meV per atom above its competing phases of other formulas, which is within the functional's error, so it is taken as level with them, which narrows the chemical potentials' range or fixes them.", "At a charge of 0 the defect can capture a hole from the valence-band top, which frees 0.70 eV. The atoms then move, by 5.1 amu^½ Å in mass-weighted distance, and give 0.28 eV to phonons, so the emission peaks at 0.42 eV. Of that relaxation, 0.02 eV is the correction for the cell's size, mostly for the ions' polarisation beyond it. The motion and its forces are only those within the cell. By the forces that set off that motion, the phonons' mean energy is 14 meV, and so the Huang–Rhys factor is 20. That makes the band 0.15 eV wide at half its height in the cold, and 0.29 eV at 300 K. The two states' parabolas cross 0.16 eV up, which is the classical barrier to capture without light. Any error in HSE06's gap passes into these energies. This capture is at the level (+1/0), 0.70 eV above the valence-band top and 0.30 eV below the conduction-band bottom. That isn't among the levels above, since the state at a charge of 0 misses being stable by 0.12 eV where it comes nearest. In that state, with one unpaired electron and 38% of the atoms' spin on two Ga, one As atom nearby moves 2.5 Å, into the empty site, and then has 3 As at 2.52 Å. Stiff modes rule the phonons' mean energy, so the Huang–Rhys factor is a lower bound. In our tests in GaN, this method's emission peaks were 0.15 to 0.9 eV too low.", "The size correction reaches 1.9 eV, so the energy at a charge of −3 is less sure. At a charge of +1 it has in effect become As on In's site beside a vacancy of As. No barrier to that change was calculated, so a plain vacancy may persist, with other levels. Only the nearest neighbours are listed, so longer bonds may be left out.", "The remaining notes are on the crystal's structure and ground state.", "At its size, the gap in r²SCAN+rVV10 is typically 20 to 40% too narrow, by our tests, and can be under half the real one."]}, "run_times": {"this_property": ["Our DFT code, r²SCAN single point, 2 runs (12 atoms): 11 s (36 k-points) and 29 s (135 k-points) on 4 vCPUs (AMD EPYC).", "Our DFT code, r²SCAN single point with band energies (12 atoms, 100 k-points, bands at 150 k-points): 32 s on 16 vCPUs (AMD EPYC).", "Our DFT code, r²SCAN single point with band energies, 2 runs (12 atoms): 19 s (4×4×4 k-mesh, bands at 4 k-points) and 25 s (100 k-points, bands at 5 k-points) on 4 vCPUs (AMD EPYC).", "Our DFT code, HSE06 single point with band energies (12 atoms, 4×4×4 k-mesh, bands at 2 k-points): 3.1 min on 16 vCPUs (AMD EPYC).", "Our DFT code, r²SCAN DFPT Γ-point phonons, permittivity and Born charges with their ground state (12 atoms, 135 k-points, further k-points of its own for the field's response): 3.8 min on 16 vCPUs (AMD EPYC).", "pydefect, finite-size charge corrections, 29 runs: 2 to 3 s each on 4 vCPUs (AMD EPYC), summing to 69 s.", "Its runs, timed or not, include those on the perfect crystal, and any on an element, but not those behind its hull of competing phases."]}}